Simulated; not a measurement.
{"property": "core-level binding energies and their shifts (XPS)", "surface": "bare α-Al₂O₃(0001)", "species": "HfI4 (hafnium tetraiodide), adsorbed whole. Its Hf is bonded to 3 O of the surface; 3 of its I are each bonded to 1 Al of the surface.", "structure_from": "r²SCAN+rVV10 in our DFT code relaxed it, after a search with a learned potential. It's the lowest structure found in which the adsorbate stays whole, but the search also met a lower product of a reaction. In that functional it lies at -4.04 eV from the clean slab and the free adsorbate.", "series": ["Core levels after adsorption of compounds of Hf on bare α-Al₂O₃(0001), changing the ligands", "Core levels after adsorption of the compounds MI4 on bare α-Al₂O₃(0001), changing the central atom M", "Core levels after adsorption of HfI4 on bare oxides, changing the oxide", "Core levels after adsorption of HfI4 on α-Al₂O₃(0001), changing how the surface is ended"], "slab": "The slab was cut from the bulk crystal, with 4 Al–O₃–Al layers, of which the lowest is held. Its back is bare and relaxed. Here its cell has 56 Al, 84 O, Hf and 4 I in all, on 1.37 nm², which makes 0.73 of the added species per nm².", "definition": "A binding energy is the energy that takes one electron out of that atom's core shell, with the other electrons relaxed and the nuclei held, as in the main line of an X-ray photoelectron spectrum (XPS). It counts from the clean face's vacuum level, with the substrate's own lines held where they are on the clean face, as spectra are aligned in practice. A measured spectrum counts from the sample's Fermi level, and so lies several eV lower, so it's the distances between the lines here, the substrate's included, that compare with one. A shift is this line less the other, so that a positive one is a higher binding energy. Its initial-state part is the change in the depth of the shell's Kohn–Sham level without a hole, and its final-state part is the rest, which is negative where the hole is better screened. Satellites, multiplets and vibrations are left out.", "method": "Plane-wave PAW DFT in VASP 6.6.1, in r²SCAN, HSE06 and PBEsol, all on that one structure, with a cutoff of 450 eV, real-space projectors, Gaussian smearing of 0.05 eV, the Γ point, and the Coulomb kernel cut off across the vacuum. The PAW files are Al_GW, O, Hf_sv_GW and I. Each energy is the difference of two self-consistent total energies, with and without the hole (ΔSCF). The hole is spherical and has no spin, and the rest of the core is frozen. The runs have no spin. The electron leaves the slab. Our own classical correction turns the thin slab, with a hole in every cell, into a thick solid with one hole. It treats the hole as a charge in a layered dielectric (after Komsa and Pasquarello, Phys. Rev. Lett. 110, 095505, 2013), whose permittivity is the slab's own answer to a field in r²SCAN. With a hole the bands' fillings are held, with few or no empty bands, so VASP's warnings of too few bands and of their order are expected. The energy is minimised until a step gains under 3 meV, or for at most 16 steps (twice, if those still gain over 30), in PBEsol from the ground state's orbitals, and then in each other functional from the last one's. That aims at the state which grows out of the ground state, though where the hole pulls an empty level down, electrons can drift into it. Charges are Bader's, from critic2, and count the hole's own. They're only a rough guide to a shift, since a hole makes its atom's basin swell, and the border between two atoms of one element moves easily. So a species' gain of Bader electrons overstates what the hole draws from the slab, most of all where its atom is bonded to the surface. A bond here is a distance within about 0.4 Å of the sum of two covalent radii.", "scale": "The calculation gives only differences, so each functional is made to match one measured line of each element, which no shift depends on: Hf 4f7/2 at 14.2 eV from the Fermi level in hafnium (as given by the X-Ray Data Booklet), with HSE06 made to match r²SCAN on HfCl4 gas instead; I 3d5/2 at 627.56 eV in HI gas (as given by Beach, 1985); O 1s at 539.9 eV in H2O gas (as given by Ozaki et al., 2016); Al 2p3/2 at 72.7 eV from the Fermi level in aluminium (as given by Preobrajenski et al., 2021), with HSE06 made to match r²SCAN on AlCl3 gas instead. ", "known_errors": "Our lab check was on OH, water and small molecules on oxides, half of them on TiO₂. r²SCAN missed 14 measured shifts between two lines of one element in one sample by 0.30 eV on average, or 11% of their mean size (HSE06 by 0.31 eV and PBEsol by 0.29 eV), and by 1.1 at most, and had the right sign in 14 of the 14 of 0.2 eV or more. It missed 4 distances between lines of unlike elements by 0.34 eV on average, or 0.16% (HSE06 by 0.26 eV and PBEsol by 0.53 eV), and by 0.5 at most. That met our own marks. It had no case like this one, with such a species on this sort of substrate, so these values' errors may be larger. A transition metal's own line in a compound is less sure: r²SCAN missed 6 measured shifts of Ti, Cr, Fe and Co between gases by 0.45 eV on average, or 18% (HSE06 by 0.30 eV). The scale of Hf and Al is set in a metallic crystal, and carries over to other materials less well. On such scales r²SCAN's binding energies of gases were off from measurements by -0.1 to +0.1 eV for Sn, -1.2 to -0.3 eV for Ti, -1.1 to -0.3 eV for Cr, +0.3 to +0.4 eV for Fe and +0.2 to +0.9 eV for Co (at most 0.3%), and no other element was tested. A distance between such a line and another element's has that error too, and shifts between like compounds should be surer. On the molecules by which we chose the PAW files, r²SCAN's shifts differed on average from those of all-electron PySCF, whose whole core relaxes, by 0.04 eV for Hf (2%; 3 molecules; 0.25 eV in the final-state part alone), 0.05 eV for I (1%; 3 molecules; 0.32 eV in the final-state part alone), 0.03 eV for O (2%; 8 molecules; 0.05 eV in the final-state part alone) and 0.15 eV for Al (6%; 6 molecules; 0.09 eV in the final-state part alone). In tests on a few insulators and semiconductors, a line moved by 0.03 eV on average and 0.16 at most with the holes twice as far apart, at the same coverage (21 holes, in PBEsol); by 0.03 eV on average and 0.10 at most with a thicker slab (9 holes, in PBEsol); by 0.01 eV on average and 0.08 at most with a finer k-mesh (15 holes, in PBEsol); by 0.03 eV on average and 0.13 at most with a cutoff of 600 eV and exact projectors (9 holes, in r²SCAN). Between our thin slabs of one compound, the distance of the substrate's own lines from each other varies by up to about 0.4 eV (0.7 in SrTiO₃). No shift of a surface species from a free molecule was checked against measurements, and such a one also has the error of the face's vacuum level. The lines are for this coverage, and include the field of the species in the other cells. In three PBEsol tests outside metals, a quarter of the coverage moved a line by 0.14 to 0.37 eV, or 14 to 27% of the species' change to the vacuum level. A line also depends on its structure: bonds 0.02 Å shorter moved one molecule's Hf 4f by 0.22 eV.", "substrate": {"about": "Its own lines are of a hole on one atom near the clean slab's middle, which is only 3 Å under its outermost atoms, moved by their initial-state shifts to the mean of that element's atoms there.", "binding_energy_eV": {"Al 2p3/2": {"r²SCAN": 78.69, "HSE06": 78.57, "PBEsol": 78.47}, "O 1s": {"r²SCAN": 535.34, "HSE06": 535.24, "PBEsol": 535.46}}, "electronic_permittivity_in_the_slab's_middle_in_r²SCAN": 3.2, "change_of_the_vacuum_level_from_the_clean_face's_in_r²SCAN_eV": 0.51}, "lines": [{"line": "Hf 4f7/2", "atom": "Hf1", "which_is": "Hf in HfI4, bonded to 4 I, and to 3 O of the surface", "atoms_like_it_with_itself": 1, "bond_lengths_ang": {"I": [2.89, 2.97, 3.01, 3.01], "surface O": [2.08, 2.11, 2.25]}, "height_over_the_clean_face's_outermost_heavy_atom_ang": 1.6, "binding_energy_eV": {"r²SCAN": 22.47, "HSE06": 22.51, "PBEsol": 22.06}, "shifts": [{"from": "free HfI4's Hf bonded to 4 I", "eV": {"r²SCAN": -0.82, "HSE06": -0.83, "PBEsol": -0.89}, "initial-state_part_in_r²SCAN_eV": -0.11, "final-state_part_in_r²SCAN_eV": -0.71}], "in_r²SCAN": {"bader_charge_without_and_with_the_hole_e": [2.31, 2.15], "species'_gain_of_bader_electrons_with_the_hole": 0.38, "correction_for_the_hole's_images_already_included_eV": 2.44}}, {"line": "I 3d5/2", "atom": "I2", "which_is": "I in HfI4, bonded to Hf, and to Al of the surface", "atoms_like_it_with_itself": 3, "bond_lengths_ang": {"Hf": [3.01], "surface Al": [2.64]}, "height_over_the_clean_face's_outermost_heavy_atom_ang": 2.8, "binding_energy_eV": {"r²SCAN": 624.92, "HSE06": 624.95, "PBEsol": 624.95}, "shifts": [{"from": "free HfI4's I bonded to Hf", "eV": {"r²SCAN": -1.38, "HSE06": -1.4, "PBEsol": -1.37}, "initial-state_part_in_r²SCAN_eV": -0.59, "final-state_part_in_r²SCAN_eV": -0.79}], "in_r²SCAN": {"bader_charge_without_and_with_the_hole_e": [-0.64, 0.04], "species'_gain_of_bader_electrons_with_the_hole": 0.19, "range_of_the_like_atoms'_initial-state_shifts_from_this_one_eV": [-0.08, 0.28], "correction_for_the_hole's_images_already_included_eV": 2.48}}, {"line": "I 3d5/2", "atom": "I3", "which_is": "I in HfI4, bonded to Hf", "atoms_like_it_with_itself": 1, "bond_lengths_ang": {"Hf": [2.89]}, "height_over_the_clean_face's_outermost_heavy_atom_ang": 2.9, "binding_energy_eV": {"r²SCAN": 623.85, "HSE06": 623.87, "PBEsol": 623.95}, "shifts": [{"from": "free HfI4's I bonded to Hf", "eV": {"r²SCAN": -2.45, "HSE06": -2.47, "PBEsol": -2.37}, "initial-state_part_in_r²SCAN_eV": -1.5, "final-state_part_in_r²SCAN_eV": -0.95}], "in_r²SCAN": {"bader_charge_without_and_with_the_hole_e": [-0.56, 0.07], "species'_gain_of_bader_electrons_with_the_hole": 0.18, "correction_for_the_hole's_images_already_included_eV": 2.5}}, {"line": "O 1s", "atom": "O4", "which_is": "surface O bonded to 3 Al, and to Hf of the species", "atoms_like_it_with_itself": 3, "bond_lengths_ang": {"Al": [1.82, 1.93, 2.11], "species Hf": [2.08]}, "height_over_the_clean_face's_outermost_heavy_atom_ang": 0.0, "binding_energy_eV": {"r²SCAN": 536.34, "HSE06": 536.28, "PBEsol": 536.41}, "shifts": [{"from": "the substrate's own line", "eV": {"r²SCAN": 1.0, "HSE06": 1.05, "PBEsol": 0.95}, "initial-state_part_in_r²SCAN_eV": 1.34, "final-state_part_in_r²SCAN_eV": -0.34}], "in_r²SCAN": {"bader_charge_without_and_with_the_hole_e": [-1.56, -0.93], "range_of_the_like_atoms'_initial-state_shifts_from_this_one_eV": [-0.26, 0.04], "correction_for_the_hole's_images_already_included_eV": 2.33}}, {"line": "Al 2p3/2", "atom": "Al5", "which_is": "surface Al bonded to 3 O, and to I of the species", "atoms_like_it_with_itself": 3, "bond_lengths_ang": {"O": [1.69, 1.7, 1.82], "species I": [2.66]}, "height_over_the_clean_face's_outermost_heavy_atom_ang": 0.4, "binding_energy_eV": {"r²SCAN": 78.86, "HSE06": 78.82, "PBEsol": 78.71}, "shifts": [{"from": "the substrate's own line", "eV": {"r²SCAN": 0.17, "HSE06": 0.24, "PBEsol": 0.23}, "initial-state_part_in_r²SCAN_eV": 0.23, "final-state_part_in_r²SCAN_eV": -0.06}], "in_r²SCAN": {"bader_charge_without_and_with_the_hole_e": [2.43, 2.63], "range_of_the_like_atoms'_initial-state_shifts_from_this_one_eV": [-0.11, 0.02], "correction_for_the_hole's_images_already_included_eV": 2.34}}], "agreement_of_the_functionals": {"shifts_whose_sign_they_agree_on": 5, "shifts_whose_sign_they_disagree_on": 0, "their_mean_span": "0.08 eV, or 7% of the shifts' mean size"}, "clean_face's_top_atoms'_binding_energies_in_r²SCAN_eV": ["Al bonded to 3 O, 0.0 Å deep: 79.04", "O bonded to 3 Al, 0.1 Å deep: 535.48", "Al bonded to 6 O, 1.0 Å deep: 78.19", "Al bonded to 6 O, 1.3 Å deep: 78.65"], "structure": {"about": "In Å, with z along the outward normal. The atoms with lines are numbered, and the rest of the species and the slab's nearest atoms follow.", "cell_ang": [[12.576, 0.0, 0.0], [-6.288, 10.891, 0.0], [0.0, 0.0, 20.0]], "atoms": ["Hf1 0.00 0.00 0.00", "I2 2.66 -0.57 1.29", "I3 0.66 2.47 1.35", "O4 -0.42 1.30 -1.57", "Al5 -2.07 1.96 -1.16", "I -0.74 -2.52 1.40", "I -2.62 0.88 1.21", "O -2.19 3.56 -1.70", "O -3.17 0.86 -1.85", "Al 0.80 2.41 -2.56", "Al -0.12 -0.18 -3.04", "O 1.26 -0.61 -1.58", "O -1.20 -1.08 -1.57", "Al -1.02 -2.84 -1.19", "Al 2.76 0.36 -1.18", "O 1.05 0.97 -3.83", "O -0.60 2.87 -3.81", "O 0.40 3.93 -1.71", "O -1.67 0.26 -3.87", "O 2.31 1.93 -1.72", "O -4.81 2.87 -1.70", "Al -3.70 3.99 -2.57", "O -3.43 2.55 -3.88", "Al -2.79 -0.69 -2.58", "Al -4.58 1.39 -2.90", "Al -1.01 4.48 -2.83", "O 4.21 -0.25 -1.76", "O 0.54 -3.31 -1.74", "Al -1.91 1.91 -4.72"]}, "run_times": ["the ground state of a slab in VASP, in PBEsol and then r²SCAN and then HSE06, with its answer to a field (145 atoms): 1,991 s on 16 vCPUs (AMD EPYC).", "a core hole of a slab in VASP, in PBEsol and then r²SCAN and then HSE06, 5 runs (145 atoms): 1,150 to 1,590 s each on 16 vCPUs (AMD EPYC, Intel Xeon)."]}